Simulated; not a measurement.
{"material": "Pm-3m MgPd(110) on Pm-3m VIr₃(110)", "family": "joints between two conductors", "design": {"substrate": "VIr3", "film": "MgPd", "fit": 1}, "method": "One abrupt interface between two stoichiometric slabs in vacuum, at 0 K, with the film strained to the substrate. Indices are on the axes of each space group's standard setting. Each crystal was relaxed beforehand in r²SCAN+rVV10 in VASP. The learned potential PET-MAD ranked its faces and endings, and with D3 chose the arrangement, and but for magnetic metals and some other magnets set the film's thinning and inner displacements and each slab's far face, which DFT holds as they are. r²SCAN+rVV10 in our DFT code (PAW, 480 eV, dipole correction) relaxed up to 6 Å on each side of the interface, and the same atoms of each slab alone, for up to three pairs of endings. The values are those of the pair with the highest work of separation less the cost of its two cuts, which is the potential's less what the bare slabs gain in DFT.", "check_against_measurements": {"summary": "The works were compared with published values for 30 pairs. The 6 pairs of solid elements, whose values rest on estimated surface energies, were 0.27 J/m² off (root mean square), but the 24 of a metal on a carbide, nitride or boride, mostly measured as liquid drops and then raised by 28% (the median by which the solid metals' calculated surface energies exceed their liquids' measured surface tensions), were 1.3 J/m² too high on average, and their differences hardly beat predicting none (1.15 against 1.26 J/m²). The work functions of 41 faces, nearly all of elements, were 0.31 eV off, and 0.11 eV too low on average. Works between other compounds, and the distance, are unchecked. About a fifth of the library was added after this comparison: most of its magnets, ordered alloys and semimetals, every crystal of over 24 atoms, and those with Pr, Nd or a noble gas.", "properties": {"work of separation": {"bar": "missed, with an error in a change of 1.18 J/m², against a bar of 0.45 and 1.44 for predicting no change", "least_change_taken_as_resolved": "1.45 J/m²"}, "contact potential": {"bar": "missed, with an error in a change of 0.41 eV, against a bar of 0.30 and 0.82 for predicting no change", "least_change_taken_as_resolved": "0.45 eV"}}}, "warnings": ["Nothing tests how far the two crystals would react in time, or whether this interface could be grown. Other faces, endings or oxygen contents can give very different values."], "substrate": {"formula": "VIr3", "space_group": "Pm-3m", "lattice_lengths_A": [3.8, 3.8, 3.8], "face": "(110)", "cells_in_the_ending": 1, "outer_planes_before_relaxing": "Ir₂, VIr at 1.3 Å, Ir₂ at 2.7 Å", "on_the_relaxed_bare_face": "each element's outermost atom lies at a depth of 0.0 Å for Ir and 1.1 Å for V", "bare_work_function_eV": 4.71}, "film": {"formula": "MgPd", "space_group": "Pm-3m", "lattice_lengths_A": [3.142, 3.142, 3.142], "face": "(110)", "cells_in_the_ending": 1, "outer_planes_before_relaxing": "MgPd, MgPd at 2.2 Å", "on_the_relaxed_bare_face": "each element's outermost atom lies at a depth of 0.0 Å for Mg and 0.3 Å for Pd", "note": "The lattice lengths are the unstrained crystal's, and the bare levels the strained film's.", "bare_work_function_eV": 4.27}, "fit": "3 cells of MgPd(110) on 2 of VIr₃(110), with [1-11] along [1-10], in 40.8 Å² and 76 atoms; the film is strained by −1.3% and −1.3% in the plane and +1.1% along its normal", "values": {"work_of_separation_J_per_m2": 3.53, "shortest_distance_across_A": 2.58, "contact_potential_eV": -0.45}, "standard_errors": {}, "definitions": {"work_of_separation_J_per_m2": "The energy to part the interface into two relaxed slabs, with the film still strained.", "shortest_distance_across_A": "The shortest distance between an atom of the substrate and one of the film.", "contact_potential_eV": "The film's work function less the substrate's, on the bare faces that join."}, "search": ["the learned potential PET-MAD, with D3's dispersion, relaxed 32 placings of 2 pairs of endings, and has a work of separation of 3.83 J/m² for this one", "VIr₃ ends, before relaxing and in one cell of its face, in Ir₂, VIr at 1.3 Å, Ir₂ at 2.7 Å", "MgPd ends, before relaxing and in one cell of its face, in MgPd, MgPd at 2.2 Å"], "other_endings": ["in the same DFT with VIr₃ ending in VIr, Ir₂ at 1.3 Å, VIr at 2.7 Å, which ranks 0.37 J/m² behind: contact potential −0.06 eV and work of separation 3.15 J/m², with a bare work function of 4.32 eV for VIr₃ and Mg–Ir nearest across (its joined cell's furthest atom, of Pd, moved 1.71 Å; less sure, for a rearranged joined cell)"], "bonding": "shortest distance across 2.58 Å (Mg–Ir, the film's atom first); contacts within 1.17 times their covalent radii and 0.7 Å of both atoms' shortest: Mg–Ir 14.7 per nm² at 2.58–2.82 Å, Pd–Ir 14.7 per nm² at 2.62–2.87 Å, Pd–V 2.4 per nm² at 3.39 Å", "structure": {"cell_A": [[0.0, 5.374, 0.0], [-7.599, 0.0, 0.0], [0.0, 0.0, 38.4]], "symbols": "V Ir Ir Ir V Ir Ir Ir V Ir Ir Ir V Ir Ir Ir V Ir Ir Ir V Ir Ir Ir V Ir Ir Ir V Ir Ir Ir V Ir Ir Ir V Ir Ir Ir Mg Pd Mg Pd Mg Pd Mg Pd Mg Pd Mg Pd Mg Pd Mg Pd Mg Pd Mg Pd Mg Pd Mg Pd Mg Pd Mg Pd Mg Pd Mg Pd Mg Pd Mg Pd", "substrate_atoms": 40, "positions_from_the_learned_potential_A": [[-3.8, 2.69, 6.63], [-3.8, 5.37, 6.54], [-1.9, 4.02, 7.68], [-1.9, 1.35, 7.68], [-3.8, 0.0, 9.1], [-3.8, 2.69, 9.1], [-1.9, 1.34, 10.43], [-1.9, 4.03, 10.43], [-3.8, 2.69, 11.78], [-3.8, 0.0, 11.78], [-1.9, 4.03, 13.13], [-1.9, 1.34, 13.13], [-3.8, 0.01, 14.53], [-3.8, 2.68, 14.45], [-1.9, 1.33, 15.77], [-1.92, 4.04, 15.79], [-3.83, 2.66, 17.32], [-3.79, 0.02, 17.16], [-1.92, 3.92, 18.45], [-1.83, 1.34, 18.43], [-7.6, 2.69, 6.63], [-0.0, 5.37, 6.54], [-5.7, 4.02, 7.68], [-5.7, 1.35, 7.68], [-7.6, 0.0, 9.1], [-0.0, 2.69, 9.1], [-5.7, 1.34, 10.43], [-5.7, 4.03, 10.43], [0.0, 2.69, 11.78], [0.0, 0.0, 11.78], [-5.7, 4.03, 13.13], [-5.7, 1.34, 13.13], [-0.01, 5.36, 14.53], [-7.6, 2.69, 14.47], [-5.7, 1.32, 15.78], [-5.68, 4.03, 15.8], [-7.58, 2.74, 17.23], [-0.01, 5.34, 17.13], [-5.69, 4.1, 18.47], [-5.77, 1.43, 18.44], [-5.01, 4.84, 31.86], [-7.54, 3.94, 31.61], [-6.28, 3.04, 29.5], [-6.28, 0.36, 29.53], [-5.01, 4.83, 27.29], [-7.54, 3.94, 27.29], [-6.27, 3.03, 25.06], [-6.27, 0.35, 25.07], [-4.96, 4.77, 22.87], [-7.54, 3.97, 22.87], [-6.36, 2.88, 20.67], [-6.16, 0.2, 20.78], [-7.54, 1.26, 31.86], [-2.48, 0.36, 31.61], [-1.21, 4.83, 29.5], [-1.21, 2.15, 29.53], [-7.54, 1.25, 27.29], [-2.48, 0.35, 27.29], [-1.22, 4.86, 25.06], [-1.21, 2.17, 25.07], [-7.54, 1.28, 22.87], [-2.48, 0.42, 22.8], [-1.09, 5.1, 20.59], [-1.29, 2.4, 20.75], [-2.48, 3.05, 31.86], [-5.01, 2.15, 31.61], [-3.74, 1.25, 29.5], [-3.74, 3.94, 29.53], [-2.48, 3.04, 27.29], [-5.01, 2.15, 27.29], [-3.74, 1.25, 25.06], [-3.74, 3.94, 25.09], [-2.51, 3.11, 22.86], [-4.99, 2.09, 22.83], [-3.75, 1.19, 20.32], [-3.76, 3.87, 20.54]], "relaxed_positions_A": [[-3.8, 2.69, 6.63], [-3.8, 5.37, 6.54], [-1.9, 4.02, 7.68], [-1.9, 1.35, 7.68], [-3.8, 0.0, 9.1], [-3.8, 2.69, 9.1], [-1.9, 1.34, 10.43], [-1.9, 4.03, 10.43], [-3.8, 2.69, 11.78], [-3.8, 0.0, 11.78], [-1.9, 4.03, 13.13], [-1.9, 1.34, 13.13], [-3.8, 0.01, 14.55], [-3.8, 2.69, 14.43], [-1.9, 1.33, 15.77], [-1.91, 4.05, 15.77], [-3.87, 2.68, 17.34], [-3.78, 0.02, 17.13], [-1.94, 3.94, 18.43], [-1.86, 1.35, 18.42], [-7.6, 2.69, 6.63], [-0.0, 5.37, 6.54], [-5.7, 4.02, 7.68], [-5.7, 1.35, 7.68], [-7.6, 0.0, 9.1], [-0.0, 2.69, 9.1], [-5.7, 1.34, 10.43], [-5.7, 4.03, 10.43], [0.0, 2.69, 11.78], [0.0, 0.0, 11.78], [-5.7, 4.03, 13.13], [-5.7, 1.34, 13.13], [-0.01, 5.37, 14.54], [-7.6, 2.69, 14.43], [-5.7, 1.33, 15.78], [-5.7, 4.03, 15.8], [-7.56, 2.74, 17.31], [-0.02, 5.35, 17.12], [-5.69, 4.12, 18.47], [-5.76, 1.4, 18.44], [-4.98, 4.84, 31.93], [-7.51, 3.94, 31.68], [-6.25, 3.04, 29.57], [-6.25, 0.36, 29.6], [-4.98, 4.83, 27.36], [-7.51, 3.94, 27.36], [-6.24, 3.03, 25.11], [-6.24, 0.35, 25.12], [-4.92, 4.77, 22.89], [-7.52, 3.97, 22.9], [-6.29, 2.87, 20.67], [-6.15, 0.19, 20.8], [-7.51, 1.26, 31.93], [-2.45, 0.36, 31.68], [-1.18, 4.84, 29.57], [-1.18, 2.15, 29.6], [-7.51, 1.25, 27.36], [-2.45, 0.36, 27.36], [-1.19, 4.85, 25.11], [-1.19, 2.16, 25.13], [-7.52, 1.27, 22.9], [-2.44, 0.39, 22.84], [-1.07, 5.08, 20.57], [-1.24, 2.39, 20.74], [-2.45, 3.05, 31.93], [-4.98, 2.15, 31.68], [-3.71, 1.25, 29.57], [-3.71, 3.94, 29.6], [-2.45, 3.04, 27.36], [-4.98, 2.15, 27.36], [-3.71, 1.24, 25.11], [-3.71, 3.93, 25.14], [-2.48, 3.08, 22.87], [-4.97, 2.08, 22.88], [-3.72, 1.14, 20.37], [-3.73, 3.83, 20.53]], "largest_force_eV_per_A": 0.038}, "run_times": ["structure search with the learned potential PET-MAD and D3 (76 atoms): 180 s on 16 vCPUs (AMD EPYC).", "r²SCAN+rVV10 relaxation of a slab in our DFT code, 5 runs (36 to 76 atoms): 26 to 124 s each on 16 vCPUs (AMD EPYC).", "r²SCAN+rVV10 single point of a slab in our DFT code, 5 runs (36 to 76 atoms): 22 to 170 s each on 16 vCPUs (AMD EPYC, Intel Xeon)."]}